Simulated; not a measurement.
{"formula": "PbCd3Cl8", "space_group": "R-3m", "property": "relaxed structure and formation energy", "method": {"name": "r²SCAN+rVV10", "program": "dft", "known_error": "On layered crystals in our tests, it missed measured formation enthalpies by 0.08 eV per atom and volumes by 1.9% on average. Its competing phases and elements may have used any of our builds. Put on one zero, their energies agreed within 0.13 meV per atom in nine of ten, but about one magnetic run in fifty ended in another state."}, "notes": ["A learned potential took the relaxation's first steps, and DFT finished it. No distortion of lower symmetry was looked for, except any that an order of spins or orbitals brings, so the crystal may be unstable against one.", "The values with spin–orbit coupling rest on a further run, with no atom moved. All the others leave it out. In our tests on four compounds of Pb, formation energies lay 0.12 eV per atom below measured enthalpies on average without the coupling, and 0.03 below with it.", "The hull is built from a list of measured and predicted phases of these elements, in the same method. Most of those were relaxed by a learned potential and then loosely by DFT, which in a few left the potential's cell as it was.", "Without spin–orbit coupling, which lowers free atoms of Tl, Pb, Bi and Po, the cohesive energy is too high.", "A label such as Cl1 counts that element's sites, in the structure's order.", "The formation energy is relative to fcc Pb, hcp Cd and Cl₂ molecules.", "Our list of phases has no other structure of this formula, so none was compared.", "Without spin–orbit coupling, the gap in r²SCAN+rVV10 of a halide of Tl or Pb is typically about 10% too narrow."], "values": {"formation_energy_eV_per_atom": -1.397, "energy_above_hull_meV_per_atom": 41, "cohesive_energy_eV_per_atom": 2.86, "band_gap_eV": 3.35, "gap_is_direct": false, "least_direct_gap_eV": 4.03, "density_g_per_cm3": 4.37, "volume_Å3_per_atom": 26.2, "magnetic_order": "none", "formation_energy_with_spin_orbit_eV_per_atom": -1.37, "band_gap_with_spin_orbit_eV": 3.33, "least_direct_gap_with_spin_orbit_eV": 4.02, "dimensions_of_bonding": 2, "is_polar": false, "nearest_neighbours_Å": {"Cd–Cl": 2.64, "Pb–Cl": 2.86}, "neighbours": {"Pb": "6 Cl at 2.86 Å [PbCl₆ octahedron, angles 83 to 97°]", "Cd": "6 Cl (4 at 2.64 and 2 at 2.70 Å) [CdCl₆ octahedron, angles 84 to 96°]", "Cl1": "3 Cd at 2.70 Å", "Cl2": "2 Cd at 2.64 Å and 1 Pb at 2.86 Å"}, "shortest_distances_of_other_pairs_Å": {"Pb–Cd": 3.97, "Cd–Cd": 3.97}, "lowest_mixture_of_other_formulas": [{"formula": "CdCl2", "space_group": "R-3m", "share_of_atoms": 0.75, "formation_energy_eV_per_atom": -1.429, "structure_is_from": "the Materials Project"}, {"formula": "PbCl2", "space_group": "Pnma", "share_of_atoms": 0.25, "formation_energy_eV_per_atom": -1.464, "structure_is_from": "the Materials Project"}], "energy_above_that_mixture_meV_per_atom": 41}, "structure": {"cell": {"a": 7.932, "c": 17.314}, "sites": [["Pb", "3a", 0, 0, 0], ["Cd", "9e", 0.5, 0, 0], ["Cl", "6c", 0, 0, 0.2509], ["Cl", "18h", 0.1538, 0.8462, 0.5833]], "relaxed_in": "r²SCAN+rVV10", "before_relaxation": {"source": "a calculated one from the Alexandria database", "space_group": "R-3m", "cell": {"a": 8.058, "c": 18.978}, "sites": [["Pb", "3a", 0, 0, 0], ["Cd", "9e", 0.5, 0, 0], ["Cl", "6c", 0, 0, 0.2584], ["Cl", "18h", 0.1545, 0.8455, 0.5898]]}}, "notes_on_the_results": {"notes": ["Through its 6 Cl, Pb shares edges with 6 Cd. Through its 6 Cl, Cd shares edges with 2 Pb and 4 Cd.", "The strongest bonds, judged by their lengths, form layers, and the shortest contact between those is Cl–Cl at 3.57 Å.", "No moments survive from a start with parallel spins.", "The band gap is indirect, from a point near k = (0.2, 0.5, 0.5) to Γ. The least direct gap lies at Γ. Here k is in the reciprocal axes of the conventional cell."]}, "run_times": {"relaxation_and_ground_state": ["The learned potential PET-MAD, first guess at the structure, which DFT may not use (12 atoms): 12 s on 4 vCPUs (AMD EPYC).", "r²SCAN+rVV10 single point, 2 runs (12 atoms, 3×3×3 k-mesh): 8 s and 9 s (spin-polarised) on 4 vCPUs (AMD EPYC).", "r²SCAN+rVV10 relaxation (12 atoms, 3×3×3 k-mesh, 6 steps): 25 s on 4 vCPUs (Intel Xeon).", "r²SCAN+rVV10 relaxation (12 atoms, 5×5×5 k-mesh, 2 steps): 5 s on 16 vCPUs (AMD EPYC).", "r²SCAN+rVV10 single point with band energies (12 atoms, 3×3×3 k-mesh, bands at 50 k-points): 7 s on 16 vCPUs (AMD EPYC).", "r²SCAN+rVV10 single point with band energies (12 atoms, 3×3×3 k-mesh, bands at 15 k-points): 9 s on 4 vCPUs (AMD EPYC).", "r²SCAN+rVV10+SOC single point with band energies (12 atoms, 3×3×3 k-mesh, bands at 11 k-points): 7 s on 16 vCPUs (AMD EPYC).", "Together these used 9.3 vCPU-minutes."]}}